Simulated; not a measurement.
{"property": "charge levels of a point defect", "host": "hafnon, HfSiO₄", "formula": "HfSiO4", "space_group": "I4_1/amd", "defect": "P on a site of Si", "symbol": "P_Si", "method": "The defects' values and the gaps are calculated by DFT, and not measured. The main ones are the hybrid HSE06's, with PBE0's and r²SCAN's beside them where those were obtained. The program is the DFT code, a plane-wave PAW code, at 420 eV, with one mean-value k-point in each supercell. In every functional the cell is held at r²SCAN's lattice, and the host's sites and the distances between them are r²SCAN's. At each charge r²SCAN relaxed many starts in the small cell (sites, bonds made or broken, spins and random moves), and the best of those in the main cell. HSE06 then relaxed the best few at the charges that might be stable, with further starts where a carrier might settle on one atom. PBE0, whose gap is wider, relaxed HSE06's lowest states again. Charged cells have Kumagai and Oba's correction (Phys. Rev. B 89, 195205), by our own code, with the static permittivity. Band edges are the perfect crystal's in the same functional, a hybrid's from a coarse mesh plus r²SCAN's change to a fine one, and they aren't shifted to the measured gap. As a check of the size, r²SCAN's lowest structures were relaxed again in the large cell. There is no spin–orbit coupling, dispersion term or vibrational energy. Each run's spin is collinear and fixed. Open shells with no net spin were tried only on dangling bonds in a covalent crystal, or where some moments had turned over by themselves. Holes on separate anions were mostly tried only with parallel spins, so their net spin is undecided.", "known_error": "Against 60 measured levels of pairs, most of them in Si and none a deep one in an oxide, this method's HSE06 missed by 0.09 eV on average and by at most 0.42, so close levels or spins may be in the wrong order, and 14 of the 60 came out metastable or at or beyond a band's edge. Against 18 measured binding energies HSE06 missed by 0.21 eV on average and by at most 0.74, nearly always binding too strongly. Other functionals' values weren't checked against measurements. Levels in wide-gap oxides and nitrides are probably less sure, since they move with the share of exact exchange. The large cell moved about 95% of r²SCAN's levels and bindings by 0.09 eV or less, though it tends to move a layered host's further. Searching 61 defects again, with three times the random moves, found a lower state in HSE06 for 5 of them, by 0.2 to 0.5 eV, and at 7 of 183 stable charges.", "definitions": "Each charge has the lowest sites, shape and spin that were found for it, so a level may join states on unlike sites. Levels are thermodynamic. Stable charges, structures and unlabelled values are HSE06's. A level at or just beyond an edge is of a localised state, and may lie inside the real gap, above all where HSE06's is too narrow. Another functional's values are for the same charges, from its own valence band, and may lie outside its own gap. They're left out where no such state was obtained in it, or its lowest isn't counted. A state isn't counted if a carrier has over 30% of its weight spread on the far half of the atoms, so shallow, hydrogen-like levels are missing, and such a donor or acceptor shows as charged across the gap. Nor is one in which the host breaks down at an extreme charge, by joining its anions with more holes than the parts bring or by further atoms leaving their sites, though most that have a milder charge's shape do count, as do most pairs with v_O at +2. Such states weren't searched in full. A state's energy is its cell's less the perfect cell's, with its electrons exchanged at the valence band's top and no reservoir for its atoms. Its nearest atoms are in Å from its middle. An atom's moment is the spin in its share of the cell, which can be a neighbour's dangling bond's. A small v is a vacancy.", "notes_with_values_in_HSE06_unless_they_name_another_method": ["Some of these results are doubtful; see the notes after them."], "band_gap_eV": {"HSE06": 7.24, "PBE0": 8.02, "r2SCAN": 6.0}, "stable_charges_in_HSE06": [1, -1, -3, -5], "charge_transition_levels": [{"transition": "(+1/-1)", "above_valence_band_eV": {"HSE06": 5.72, "PBE0": 6.12, "r2SCAN": 4.87, "r2SCAN_in_the_large_cell": 4.87}, "below_conduction_band_in_HSE06_eV": 1.52}, {"transition": "(-1/-3)", "above_valence_band_eV": {"HSE06": 6.49, "PBE0": 6.89, "r2SCAN": 5.61, "r2SCAN_in_the_large_cell": 5.62}, "below_conduction_band_in_HSE06_eV": 0.75}, {"transition": "(-3/-5)", "above_valence_band_eV": {"HSE06": 6.88, "PBE0": 7.28, "r2SCAN": 5.98, "r2SCAN_in_the_large_cell": 6.01}, "below_conduction_band_in_HSE06_eV": 0.36}], "levels_of_metastable_charges_between": [{"transition": "(+1/0)", "above_valence_band_eV": {"HSE06": 6.67, "r2SCAN": 5.72}, "below_conduction_band_in_HSE06_eV": 0.57}, {"transition": "(0/-1)", "above_valence_band_eV": {"HSE06": 4.78, "r2SCAN": 4.03}, "below_conduction_band_in_HSE06_eV": 2.46}, {"transition": "(-1/-2)", "above_valence_band_eV": {"HSE06": 7.18, "r2SCAN": 6.2}, "below_conduction_band_in_HSE06_eV": 0.06}, {"transition": "(-2/-3)", "above_valence_band_eV": {"HSE06": 5.81, "r2SCAN": 5.02}, "below_conduction_band_in_HSE06_eV": 1.43}, {"transition": "(-4/-5)", "above_valence_band_eV": {"HSE06": 6.52, "PBE0": 6.91, "r2SCAN": 5.66, "r2SCAN_in_the_large_cell": 5.67}, "below_conduction_band_in_HSE06_eV": 0.72}], "states": [{"method": "HSE06", "charge": 1, "stable_for_fermi_levels_eV": [0.0, 5.72], "net_spin_μB": 0, "structure": "One P lies on a 4-fold site of Si, with 4 O at 1.53 to 1.54 Å.", "energy_eV": {"HSE06": -121.674}, "of_which_Kumagai_Oba_correction_eV": 0.142, "nearest_atoms": ["P 0.00 0.00 0.00", "O 1.17 0.00 -0.99", "O -1.17 0.00 -0.99", "O 0.00 1.17 0.99", "O 0.00 -1.17 0.99"]}, {"method": "HSE06", "charge": 0, "stable_for_fermi_levels_eV": null, "net_spin_μB": 1, "structure": "One P lies on a 4-fold site of Si, with 4 O at 1.60 to 1.67 Å. Its largest moments, in μB, are 0.47 on P, 0.17 on O and 0.17 on O.", "energy_eV": {"HSE06": -115.005}, "of_which_Kumagai_Oba_correction_eV": 0}, {"method": "HSE06", "charge": -1, "stable_for_fermi_levels_eV": [5.72, 6.49], "net_spin_μB": 0, "structure": "One P lies between the sites, with 3 O at 1.56 to 1.58 Å and 1 Si at 2.31 Å. A 4-fold site of Si is empty, 1.10 Å from the P.", "energy_eV": {"HSE06": -110.225}, "of_which_Kumagai_Oba_correction_eV": 0.112, "nearest_atoms": ["P 0.00 -0.50 -0.24", "O 0.00 -0.72 1.30", "O -1.17 0.37 -0.84", "O 1.18 0.37 -0.85", "O 0.00 1.77 1.48", "Si 0.00 -2.59 -1.20", "O 0.00 -1.58 -2.54", "O 1.24 -2.94 -0.15", "O -1.24 -2.94 -0.15", "Hf 0.00 0.52 -2.87", "Hf 0.00 0.61 3.11"], "next_state_found": {"method": "HSE06", "higher_by_eV": {"HSE06": 0.62}, "net_spin_μB": 0, "structure": "One P lies 0.35 Å from a 4-fold site of Si, with 4 O at 1.66 to 2.05 Å."}}, {"method": "HSE06", "charge": -2, "stable_for_fermi_levels_eV": null, "net_spin_μB": 1, "structure": "One P lies 0.93 Å from a 4-fold site of Si, with 3 O at 1.66 to 1.79 Å and 1 Si at 2.43 Å. Its largest moments, in μB, are 0.50 on P, 0.13 on O and 0.12 on O.", "energy_eV": {"HSE06": -103.046}, "of_which_Kumagai_Oba_correction_eV": 0.483}, {"method": "HSE06", "charge": -3, "stable_for_fermi_levels_eV": [6.49, 6.88], "net_spin_μB": 0, "structure": "One P lies between the sites, with 2 O at 1.61 to 1.62 Å and 1 Si at 2.26 Å. A 4-fold site of Si is empty, 1.85 Å from the P.", "energy_eV": {"HSE06": -97.237}, "of_which_Kumagai_Oba_correction_eV": 1.093, "nearest_atoms": ["P -0.52 -0.75 -0.15", "O -0.79 0.65 -0.90", "O 0.35 -0.63 1.21", "O 0.50 1.99 1.38", "O 1.78 0.70 -1.13", "Si 0.48 -2.44 -1.26", "O -0.63 -3.16 -0.18", "Hf -2.61 -2.45 0.17", "O 0.62 -1.39 -2.58", "O -3.18 -0.38 0.57", "Hf 0.48 0.80 2.94", "O -2.76 -1.32 -1.79", "Hf 0.57 -2.69 1.71", "Hf 0.63 0.72 -2.75"], "next_state_found": {"method": "HSE06", "higher_by_eV": {"HSE06": 0.51}, "net_spin_μB": 0, "structure": "One P lies between the sites, with 2 O at 1.63 to 1.65 Å. A 4-fold site of Si is empty, 1.40 Å from the P."}}, {"method": "HSE06", "charge": -4, "stable_for_fermi_levels_eV": null, "net_spin_μB": 1, "structure": "One P lies between the sites, with 2 O at 1.64 to 1.66 Å and 1 Si at 2.23 Å. A 4-fold site of Si is empty, 1.88 Å from the P. Its largest moments, in μB, are 0.33 on Hf and 0.22 on P.", "energy_eV": {"HSE06": -89.987}, "of_which_Kumagai_Oba_correction_eV": 1.95}, {"method": "HSE06", "charge": -5, "stable_for_fermi_levels_eV": [6.88, 7.24], "net_spin_μB": 0, "structure": "One P lies between the sites, with 1 O at 1.65 Å, 1 Si at 2.11 Å and 1 Hf at 2.47 Å. A 4-fold site of Si is empty, 2.23 Å from the P.", "energy_eV": {"HSE06": -83.471}, "of_which_Kumagai_Oba_correction_eV": 3.142, "nearest_atoms": ["P 0.90 0.61 0.23", "O -0.62 0.75 0.86", "O -2.19 -0.52 -1.43", "O -0.91 -1.87 1.03", "O 0.36 -1.22 -1.63", "Si 2.36 -0.54 1.22", "O 3.15 0.49 0.05", "Hf 2.37 2.54 -0.22", "Hf 2.23 -0.60 -1.65", "O 0.26 3.03 -0.63", "Hf -0.89 -0.67 -2.96", "O 1.25 -0.87 2.51", "O 1.10 2.98 1.81", "Hf -0.84 -0.70 2.62"], "next_state_found": {"method": "HSE06", "higher_by_eV": {"HSE06": 0.17}, "net_spin_μB": 0, "structure": "One P lies 0.85 Å from a 3-fold site of O, with 1 O at 1.70 Å and 2 Hf at 2.40 to 2.48 Å. A 4-fold site of Si is empty, 1.41 Å from the P."}}], "search": {"charges_tried": [-8, -7, -6, -5, -4, -3, -2, -1, 0, 1], "r2SCAN_relaxations_in_the_small_cell": 547, "r2SCAN_relaxations_in_the_main_cell": 61, "HSE06_relaxations": 29}, "host_crystal": {"lattice": "relaxed in r²SCAN", "primitive_cell_Å": ["3.2908 3.2908 2.9857", "-3.2908 -3.2908 2.9857", "3.2908 -3.2908 -2.9857"], "atoms_Å": ["Hf 0.0000 -1.6454 0.7464", "Hf 3.2908 -1.6454 2.2393", "Si 3.2908 -1.6454 -0.7464", "Si 0.0000 -1.6454 3.7321", "O 3.2908 -2.8605 -1.8219", "O 0.0000 -0.4302 4.8076", "O 1.2151 -1.6454 2.6566", "O 2.0756 -1.6454 0.3291", "O 0.0000 -3.7210 1.1637", "O 3.2908 0.4302 1.8219", "O -1.2151 -1.6454 2.6566", "O 4.5059 -1.6454 0.3291"], "static_permittivity_in_r2SCAN_xx_yy_zz": [11.6, 11.6, 11.6], "supercells": {"small": {"atoms": 96, "nearest_image_Å": 11.1}, "main": {"atoms": 180, "nearest_image_Å": 13.7, "matrix": [[3, 1, 1], [-1, 0, 2], [-2, -3, -2]], "k_point": [0.23, -0.23, 0.25]}, "large": {"atoms": 360, "nearest_image_Å": 15.9}}}, "notes_on_the_results": {"notes_with_values_in_HSE06_unless_they_name_another_method": ["P_Si(-3) has more electrons than such parts usually hold, near the conduction band, so some may be the host's own.", "P_Si(-5) has more electrons than such parts usually hold, near the conduction band, so some may be the host's own.", "P_Si(-5) has a charge correction of 3.1 eV, so its energy is less sure.", "P_Si(-5) fits a point charge poorly, so its correction may be off by 0.2 eV, by a rough estimate.", "As the cell gives it, P_Si would also take the charge -7 within 0.3 eV of the conduction band. That isn't counted, as those electrons may be the host's own, and so may those of any level as near to that band.", "P_Si(-7) has a state in which atoms of the host have left their sites, which isn't counted, whether the host or a guest holds the further electrons. It would lie under the more positive charges for a Fermi level above 7.07 eV."]}, "run_times": ["search of many r²SCAN relaxations, four at a time, in the small cell, 10 runs (96 atoms): 491 to 3,005 s each on 16 vCPUs (AMD EPYC).", "r²SCAN relaxation, in the main cell, 62 runs: 76 to 1,001 s each on 8 vCPUs (AMD EPYC).", "HSE06 band edges, in the primitive cell (12 atoms): 20 s on 32 vCPUs (AMD EPYC).", "r²SCAN band edges, in the primitive cell, 2 runs (12 atoms): 6 to 15 s each on 32 vCPUs (AMD EPYC).", "HSE06 relaxation, in the main cell, 30 runs: 7 to 30 s each on one H100.", "r²SCAN relaxation, in the large cell, 7 runs: 5 to 16 s each on one H100.", "PBE0 relaxation, in the main cell, 7 runs: 6 to 10 s each on one H100.", "PBE0 band edges, in the primitive cell (12 atoms): 15 s on 32 vCPUs (AMD EPYC)."]}